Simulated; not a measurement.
{"formula": "LaCoGe3", "space_group": "I4mm", "property": "relaxed structure and ground state", "method": {"name": "vdW-DF-cx", "program": "VASP 6.6.1", "in_general": "The crystal is relaxed with density functional theory in VASP, a plane-wave PAW code, using vdW-DF-cx, a nonlocal van der Waals functional, with spin. DFT starts from a learned potential's guess (PET-MAD or PET-OMat) where that lies near the starting structure, and from the starting structure too where the guess goes far. A few collinear magnetic orders are tried wherever a moment survives, and the relaxation keeps the starting symmetry unless such an order lowers it. All this is at 0 K, for perfectly ordered crystals, without zero-point energy, spin–orbit coupling or a Hubbard U. VASP gives the energies, forces and stresses, and our own optimiser moves the atoms and the cell, with the stress corrected for the finite cutoff."}, "values": {"volume_Å3_per_atom": 18.2, "density_g_per_cm3": 7.59, "formation_energy_eV_per_atom": -0.679, "band_gap_eV": 0.0, "magnetic_order": "none"}, "structure": {"cell": {"a": 4.313, "c": 9.785}, "sites": [["La", "2a", 0, 0, 0], ["Co", "2a", 0, 0, 0.3353], ["Ge", "2a", 0, 0, 0.5683], ["Ge", "4b", 0, 0.5, 0.2427]], "relaxed_in": "vdW-DF-cx", "starting_structure": "a measured one from the Crystallography Open Database", "before_relaxation": {"space_group": "I4mm", "cell": {"a": 4.35, "c": 9.868}, "sites": [["La", "2a", 0, 0, 0], ["Co", "2a", 0, 0, 0.3361], ["Ge", "2a", 0, 0, 0.5659], ["Ge", "4b", 0, 0.5, 0.2353]]}}, "measured": ["Measured at an unlisted temperature: a = 4.350 Å and c = 9.868 Å (Pecharsky et al., Physical Review B 47, 11839, 1993; COD 1527923). The relaxed volume is 2.5% smaller. In the measured cell, the relaxed fractional coordinates put every atom within 0.05 Å of its measured place."], "notes_on_the_results": {"notes": ["Relaxed LaCoGe₃: space group I4mm, 5 atoms in the primitive cell, 18.20 Å³ per atom, 7.59 g/cm³", "Neighbours: La has 12 Ge (4 at 3.12, 4 at 3.21 and 4 at 3.31 Å) and 5 Co (1 at 3.28 and 4 at 3.45 Å). Co has 5 Ge (1 at 2.28 and 4 at 2.34 Å) and 5 La (1 at 3.28 and 4 at 3.45 Å). Ge1 has 1 Co at 2.28 Å, 4 Ge at 2.75 Å and 4 La at 3.12 Å. Ge2 has 2 Co at 2.34 Å (134° apart), 6 Ge (2 at 2.75 and 4 at 3.05 Å) and 4 La (2 at 3.21 and 2 at 3.31 Å).", "Formation energy: −0.679 eV per atom, from double hcp La (space group P6_3/mmc), ferromagnetic hcp Co (space group P6_3/mmc) and Ge (space group Fd-3m).", "Magnetism: no moments. No lower state came from starting with parallel or opposed spins.", "Band gap (vdW-DF-cx): none, so it is a metal. The density of states at the Fermi level, averaged over about 0.1 eV, is 0.38 per eV per atom."]}, "run_times": {"this_calculation": ["VASP, vdW-DF-cx single point, 9 runs: from 34 s (5 atoms, 256 k-points, light settings) to 3.2 min (10 atoms, 128 k-points, spin-polarised, light settings) on 16 vCPUs, summing to 15 min.", "The learned potential PET-OMat, finite-difference Hessian to precondition DFT's relaxation (5 atoms): 7 s on 4 vCPUs (Intel Xeon).", "VASP, vdW-DF-cx relaxation (5 atoms, 200 k-points, 3 steps): 1.7 min on 16 vCPUs (AMD EPYC).", "VASP, vdW-DF-cx single point with band energies (5 atoms, 512 k-points, bands at 114 k-points): 1.9 min on 16 vCPUs (Intel Xeon).", "Together these used 5.0 vCPU-hours."]}}